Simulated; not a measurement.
{"material": "PtSSe (S–Pt–Se from the bottom) on GaS, parallel", "series": ["One layer on GaS, parallel, on a common lattice: the upper layer changes", "PtSSe (S–Pt–Se from the bottom) on one layer, parallel, on a common lattice: the lower layer changes"], "method": "Plane-wave PAW DFT in VASP, with static nuclei and a dipole correction, for a free-standing stack. It's relaxed in r²SCAN+rVV10 at 480 eV and 12×12 k-points, and again in each of rev-vdW-DF2, optB86b-vdW and LDA, on that method's own lattice. The layers are strained to one lattice, at which their tensions cancel, so there is no moiré. HSE06-D3(BJ) gives single points on the r²SCAN+rVV10 structures, at 350 eV and 9×9 k-points. Levels are generalised Kohn–Sham ones, on the mesh and the lines of symmetry, or for HSE06 on its mesh and at the main method's edges and valleys. Spin–orbit coupling is left out unless it's named, and starts with spin were tried in r²SCAN+rVV10. Each layer's type of structure is assumed, and it may never have been made in that form. The whole upper layer is shifted along the cell's long diagonal, and at each shift only its mean place in the plane is held. Each stacking keeps its symmetry, which in the hollows is threefold. Barriers and stresses are read from a Fourier series through those energies and slopes. Real bilayers switch by moving their walls, so the barrier gives no coercive field. The FFT grids are set by hand, so that compared runs share them, and VASP warns wherever one is under its accurate size.", "definitions": "In the eclipsed stacking the facing anions lie over each other, and the hollow ones are a third and two thirds of the cell's long diagonal from it. A stacking's letters are its planes' sites from the bottom, with capitals for the anions and a space between layers. Two layers are parallel if the sites run the same way from the first plane of each to its second. The binding energy is against the layers alone on the same lattice, per area of one interface, and a spacing is between the facing planes of atoms. The potential's step is the electrostatic potential in the vacuum above less that below, and so is positive where the dipole points up. An electron's vacuum level is that much higher below than above. The polarisation is the dipole per area, which is ε₀ times the step. The moved electrons are those that cross the middle of a gap as the layers are put together.", "known_errors": ["Against measurements, r²SCAN+rVV10's mean absolute error, as a share of their mean, is 16% for the steps of BN's and four dichalcogenides' parallel stacks of 2 to 6 layers (chiefly Wang et al., arXiv:2108.07659, and Cao et al., arXiv:2407.20303; 14 values, mostly too low; 18% in changes between like cases, with 13 of 16 the right way; mark met); 2.8% for a BN bilayer's steps up to 1.7 GPa (arXiv:2609.30491; 5 values, mostly too high; 13% in changes between like cases, with 10 of 10 the right way; mark met); 6% for the splittings at K between the layers of WSe₂ (2 values; 36% in changes between like cases, with 1 of 1 the right way; mark met); 7% for bilayers' shear modes (10 values, mostly too low; 29% in changes between like cases, with 4 of 4 the right way; mark met); 6% for their breathing modes (7 values, mostly too low; 48% in changes between like cases, with 5 of 5 the right way; mark met); 51% for a shear wall's width in WS₂ (Weston et al., arXiv:1911.12664, who don't define it; 1 value, too high; mark missed); 0.3% for hexagonal layers' lattice constants, against their bulk crystals' (11 values, mostly too high; 2.2% in changes between like cases, with 53 of 53 the right way; mark met); 1.6% for the distances between layers' middles, against their bulk crystals' (13 values, mostly too high; 3.4% in changes between like cases, with 67 of 67 the right way; mark met). The marks are our own, and were set beforehand.", "Barriers and binding energies weren't checked against measurements. In an early sample of these bilayers, the bridge's energy differs from the RPA's by 6% (40 cases, and 30% at worst) in r²SCAN+rVV10, and by 77% (40 cases, mostly above, and 124% at worst) in HSE06-D3(BJ). Neither the RPA nor HSE06-D3(BJ) has its own spacings, on which that energy depends steeply.", "The LDA has no long-range dispersion. Its binding energies in an early sample of bilayers differ from r²SCAN+rVV10's by 34% (144 cases, mostly below, and 50% at worst).", "In an early sample, Quantum ESPRESSO differs from VASP by 7% (47 cases, mostly below, and at worst −9.9 against +1.9 mV) in the step, and 11% (56 cases, mostly below, and 18% at worst) in the bridge's energy. Each such percentage is the sum of the differences' sizes over the sum of the values'. A later case can differ by more than the sample's worst.", "A Janus layer's own step differs between the codes through Quantum ESPRESSO's potentials, which were made for PBE. In one MoSSe layer its step is 11% under VASP's with PseudoDojo's and 5% over with SG15's, while harder potentials move VASP's by under 2%.", "Band edges and gaps weren't checked against measurements. These methods' gaps, HSE06's included, are usually under a free layer's quasiparticle gap."], "layers_from_the_bottom": [{"layer": "GaS", "structure": "of GaSe's type", "r²SCAN+rVV10": {"own_lattice_constant_A": 3.576, "strain_percent": 0.4, "size_of_its_own_step_V": 0.0}}, {"layer": "PtSSe (S–Pt–Se from the bottom)", "structure": "octahedral (T)", "r²SCAN+rVV10": {"own_lattice_constant_A": 3.607, "strain_percent": -0.44, "size_of_its_own_step_V": 0.737}}], "symmetry": "The two hollow stackings aren't related by symmetry, so they can differ in energy, and their dipoles needn't be opposite.", "lattice_constant_A": {"r²SCAN+rVV10": 3.591, "rev-vdW-DF2": 3.614, "optB86b-vdW": 3.608, "LDA": 3.562}, "binding_energy_in_the_lower_hollow_meV_per_A2": {"r²SCAN+rVV10": 17.26, "LDA": 11.41}, "stackings": {"first hollow": {"sites": "AbbA BcA", "spacing_A": {"r²SCAN+rVV10": 3.022, "rev-vdW-DF2": 2.92, "optB86b-vdW": 2.929, "LDA": 2.763}, "potential's_step_mV": {"r²SCAN+rVV10": 514.1, "rev-vdW-DF2": 457.8, "optB86b-vdW": 473.4, "LDA": 369.6, "HSE06-D3(BJ)": 607.6}, "upward_force_left_on_the_upper_layer_eV_per_A_per_cell": {"HSE06-D3(BJ)": -0.095}, "electrons_moved_up_1e12_per_cm2": {"r²SCAN+rVV10": [6.72]}, "shear_mode_of_rigid_layers_per_cm": {"r²SCAN+rVV10": 17.8, "rev-vdW-DF2": 18.6, "optB86b-vdW": 18.6, "LDA": 21.4}, "breathing_mode_of_rigid_layers_per_cm": {"r²SCAN+rVV10": 28.4, "rev-vdW-DF2": 28.8, "optB86b-vdW": 28.7, "LDA": 30.3}, "gap_eV": {"r²SCAN+rVV10": 1.38, "rev-vdW-DF2": 1.146, "rev-vdW-DF2 with spin–orbit coupling": 1.056, "optB86b-vdW": 1.168, "LDA": 1.095, "HSE06": 1.887}, "valence_and_conduction_edges_against_the_vacuum_above_eV": {"r²SCAN+rVV10": [-5.496, -4.116], "rev-vdW-DF2": [-5.427, -4.281], "rev-vdW-DF2 with spin–orbit coupling": [-5.366, -4.31], "optB86b-vdW": [-5.384, -4.216], "LDA": [-5.334, -4.239], "HSE06": [-5.736, -3.85]}, "their_places": {"r²SCAN+rVV10": ["0.23 of the way from Γ to K, with 43% and 57% on the layers from the bottom", "0.77 of the way from Γ to K, with 2% and 98% on the layers from the bottom"], "rev-vdW-DF2 with spin–orbit coupling": ["0.25 of the way from Γ to K, with 32% and 68% on the layers from the bottom", "0.46 of the way from Γ to M, with 5% and 95% on the layers from the bottom"], "HSE06": ["0.23 of the way from Γ to K, with 47% and 53% on the layers from the bottom", "0.46 of the way from Γ to M, with 3% and 97% on the layers from the bottom"]}}, "second hollow": {"sites": "AbbA CaB", "energy_over_the_first_hollow_meV_per_cell": {"r²SCAN+rVV10": 2.56, "optB86b-vdW": 4.53, "LDA": 7.06, "HSE06-D3(BJ)": 7.5}, "spacing_A": {"r²SCAN+rVV10": 3.055, "rev-vdW-DF2": 2.968, "optB86b-vdW": 2.973, "LDA": 2.836}, "potential's_step_mV": {"r²SCAN+rVV10": 620.2, "rev-vdW-DF2": 586.1, "optB86b-vdW": 597.7, "LDA": 547.4, "HSE06-D3(BJ)": 699.9}, "upward_force_left_on_the_upper_layer_eV_per_A_per_cell": {"HSE06-D3(BJ)": -0.09}, "electrons_moved_up_1e12_per_cm2": {"r²SCAN+rVV10": [3.04]}, "shear_mode_of_rigid_layers_per_cm": {"r²SCAN+rVV10": 16.6, "rev-vdW-DF2": 16.8, "optB86b-vdW": 16.8, "LDA": 18.3}, "breathing_mode_of_rigid_layers_per_cm": {"r²SCAN+rVV10": 28.9, "rev-vdW-DF2": 29.3, "optB86b-vdW": 29.3, "LDA": 30.5}, "gap_eV": {"r²SCAN+rVV10": 1.31, "rev-vdW-DF2": 1.107, "rev-vdW-DF2 with spin–orbit coupling": 1.02, "optB86b-vdW": 1.123, "LDA": 1.007, "HSE06": 1.845}, "valence_and_conduction_edges_against_the_vacuum_above_eV": {"r²SCAN+rVV10": [-5.463, -4.153], "rev-vdW-DF2": [-5.399, -4.291], "rev-vdW-DF2 with spin–orbit coupling": [-5.347, -4.327], "optB86b-vdW": [-5.356, -4.234], "LDA": [-5.303, -4.296], "HSE06": [-5.705, -3.859]}, "their_places": {"r²SCAN+rVV10": ["0.23 of the way from Γ to K, with 49% and 51% on the layers from the bottom", "0.75 of the way from Γ to K, with 1% and 99% on the layers from the bottom"], "rev-vdW-DF2 with spin–orbit coupling": ["0.25 of the way from Γ to K, with 38% and 62% on the layers from the bottom", "0.76 of the way from Γ to K, with 1% and 99% on the layers from the bottom"], "HSE06": ["0.20 of the way from Γ to K, with 53% and 47% on the layers from the bottom", "0.75 of the way from Γ to K, with 1% and 99% on the layers from the bottom"]}}, "bridge": {"sites": "midway between the hollows", "energy_over_the_first_hollow_meV_per_cell": {"r²SCAN+rVV10": 19.18, "LDA": 25.22, "HSE06-D3(BJ)": 31.04}, "spacing_A": {"r²SCAN+rVV10": 3.168, "LDA": 2.962}, "potential's_step_mV": {"r²SCAN+rVV10": 586.4, "LDA": 487.6, "HSE06-D3(BJ)": 669.2}, "upward_force_left_on_the_upper_layer_eV_per_A_per_cell": {"HSE06-D3(BJ)": -0.088}}, "eclipsed": {"sites": "AbbA AbC", "energy_over_the_first_hollow_meV_per_cell": {"r²SCAN+rVV10": 81.78, "optB86b-vdW": 87.57, "LDA": 82.56, "HSE06-D3(BJ)": 131.73}, "spacing_A": {"r²SCAN+rVV10": 3.769, "rev-vdW-DF2": 3.677, "optB86b-vdW": 3.67, "LDA": 3.666}, "potential's_step_mV": {"r²SCAN+rVV10": 671.3, "rev-vdW-DF2": 630.8, "optB86b-vdW": 639.1, "LDA": 608.8, "HSE06-D3(BJ)": 732.3}, "upward_force_left_on_the_upper_layer_eV_per_A_per_cell": {"HSE06-D3(BJ)": -0.078}}}, "sliding_between_the_hollows": {"change_in_the_step_from_the_first_to_the_second_mV": {"r²SCAN+rVV10": 106.2, "rev-vdW-DF2": 128.3, "optB86b-vdW": 124.3, "LDA": 177.8, "HSE06-D3(BJ)": 92.3}, "half_the_change_in_polarisation_pC_per_m": {"r²SCAN+rVV10": 0.47, "rev-vdW-DF2": 0.568, "optB86b-vdW": 0.55, "LDA": 0.787, "HSE06-D3(BJ)": 0.409}, "methods_agree_on_that_change's_sign": "yes", "methods_agree_on_the_lower_hollow": "yes", "barrier_from_the_lower_hollow_meV_per_cell": {"r²SCAN+rVV10": 19.19, "LDA": 25.25}, "barrier_from_the_lower_hollow_meV_per_A2": {"r²SCAN+rVV10": 1.718, "LDA": 2.298}, "barrier_from_the_higher_hollow_meV_per_cell": {"r²SCAN+rVV10": 16.63, "LDA": 18.19}, "largest_shear_stress_out_of_the_lower_hollow_MPa": {"r²SCAN+rVV10": 419.0, "optB86b-vdW": 450.0, "LDA": 569.0}}, "r²SCAN+rVV10_along_the_long_diagonal": {"shift_from_the_eclipsed_stacking_A": [0.0, 1.037, 2.073, 2.591, 3.11, 3.628, 4.146, 5.183], "energy_meV_per_cell": [81.78, 53.73, 0.0, 10.92, 19.18, 12.19, 2.56, 53.75], "spacing_A": [3.769, 3.466, 3.022, 3.1, 3.168, 3.122, 3.055, 3.469], "potential's_step_mV": [671.3, 625.0, 514.1, 544.2, 586.4, 611.5, 620.2, 640.2]}, "r²SCAN+rVV10_structure_in_the_first_hollow": {"cell_A": [[3.1097, -1.7954, 0.0], [3.1097, 1.7954, 0.0], [0.0, 0.0, 25.0]], "fractional_positions": {"S": "0.0000 0.0000 0.2966; 0.0000 0.0000 0.4796; 0.3333 0.3333 0.6005", "Ga": "0.3333 0.3333 0.3394; 0.3333 0.3333 0.4369", "Pt": "0.6667 0.6667 0.6496", "Se": "0.0000 0.0000 0.7042"}}, "run_times": ["r²SCAN+rVV10 relaxation in VASP, 10 runs (3 to 4 atoms): 97 to 464 s each on 8 vCPUs (AMD EPYC, Intel Xeon).", "r²SCAN+rVV10 relaxation in VASP, 10 runs (4 to 7 atoms): 309 to 1,032 s each on 16 vCPUs (AMD EPYC, Intel Xeon).", "r²SCAN+rVV10 single point and bands in VASP, 2 runs (7 atoms): 168 to 243 s each on 32 vCPUs (AMD EPYC, Intel Xeon).", "r²SCAN+rVV10 single points in VASP, 2 runs (7 atoms): 813 to 1,362 s each on 16 vCPUs (Intel Xeon).", "rev-vdW-DF2 relaxation in VASP, 13 runs (3 to 7 atoms): 45 to 563 s each on 8 vCPUs (AMD EPYC, Intel Xeon).", "rev-vdW-DF2 relaxation in VASP, 5 runs (7 atoms): 241 to 401 s each on 16 vCPUs (AMD EPYC, Intel Xeon).", "rev-vdW-DF2 single point and bands in VASP, 2 runs (7 atoms): 123 to 133 s each on 16 vCPUs (AMD EPYC, Intel Xeon).", "rev-vdW-DF2 single point and bands with spin–orbit coupling in VASP, 2 runs (7 atoms): 707 to 756 s each on 32 vCPUs (AMD EPYC).", "rev-vdW-DF2 single points in VASP, 2 runs (7 atoms): 642 to 683 s each on 8 vCPUs (AMD EPYC).", "optB86b-vdW relaxation in VASP, 13 runs (3 to 7 atoms): 40 to 560 s each on 8 vCPUs (AMD EPYC, Intel Xeon).", "optB86b-vdW relaxation in VASP, 5 runs (7 atoms): 240 to 331 s each on 16 vCPUs (AMD EPYC, Intel Xeon).", "optB86b-vdW single point and bands in VASP, 2 runs (7 atoms): 156 to 165 s each on 16 vCPUs (AMD EPYC, Intel Xeon).", "optB86b-vdW single points in VASP, 2 runs (7 atoms): 349 to 632 s each on 8 vCPUs (AMD EPYC).", "LDA relaxation in VASP, 13 runs (3 to 7 atoms): 42 to 537 s each on 8 vCPUs (AMD EPYC, Intel Xeon).", "LDA relaxation in VASP, 5 runs (7 atoms): 331 to 462 s each on 16 vCPUs (AMD EPYC, Intel Xeon).", "LDA single point and bands in VASP, 2 runs (7 atoms): 77 to 192 s each on 16 vCPUs (AMD EPYC, Intel Xeon).", "LDA single points in VASP, 2 runs (7 atoms): 304 to 458 s each on 8 vCPUs (AMD EPYC).", "HSE06-D3(BJ) single point in VASP, 4 runs (7 atoms): 2,514 to 10,059 s each on 32 vCPUs (AMD EPYC, Intel Xeon).", "r²SCAN+rVV10 single points with spin in VASP, 2 runs (7 atoms): 578 to 587 s each on 16 vCPUs (AMD EPYC, Intel Xeon).", "r²SCAN+rVV10 single points of the layers, together and alone, in VASP, 2 runs (7 atoms): 220 to 360 s each on 16 vCPUs (AMD EPYC, Intel Xeon).", "r²SCAN+rVV10 relaxation in VASP (7 atoms): 617 s on 32 vCPUs (Intel Xeon)."]}